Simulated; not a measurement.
{"formula": "MnP4", "space_group": "C2/c", "property": "band gap under pressure", "method": {"name": "r²SCAN, from cells of slightly less and more volume with the shape and atoms relaxed, at 0 K", "program": "dft", "known_error": "In our tests of r²SCAN on nine mostly stiff crystals without moments, the gap's dE/d ln V was on average 1.0 eV from the measured one and its dE/dP 7 meV per GPa, though a soft crystal's error per GPa can be many times that."}, "notes": ["The remaining notes are on the crystal's structure and ground state.", "The measured crystal that matches it was made under high pressure, and may be only metastable at normal pressure."], "values": {"gap_slope_with_pressure_meV_per_GPa": 9.8, "gap_slope_with_log_volume_eV": -1.39, "least_direct_gap_slope_with_log_volume_eV": -1.39, "hydrostatic_bulk_modulus_GPa": 142}, "structure": {"cell": {"a": 10.475, "b": 5.084, "c": 21.758, "beta": 94.84}, "sites": [["Mn", "8f", 0.0745, 0.1178, 0.4298], ["Mn", "8f", 0.184, 0.3018, 0.3185], ["P", "8f", 0.0266, 0.0195, 0.33], ["P", "8f", 0.0323, 0.3934, 0.8001], ["P", "8f", 0.076, 0.1714, 0.5367], ["P", "8f", 0.0791, 0.42, 0.0745], ["P", "8f", 0.1605, 0.4893, 0.6692], ["P", "8f", 0.1714, 0.1237, 0.2154], ["P", "8f", 0.2244, 0.1902, 0.9508], ["P", "8f", 0.2295, 0.4079, 0.4165]], "relaxed_in": "r²SCAN", "starting_structure": "a measured one from the Crystallography Open Database"}, "ground_state": {"method": "r²SCAN", "program": "dft", "energy_above_hull_meV_per_atom": 0, "band_gap_eV": 0.72, "magnetic_order": "none"}, "notes_on_the_results": {"notes": ["With 2% less and more volume (steps of 0.02 in ln V), and the shape and atoms relaxed, the pressure changes by +2.96 and −2.71 GPa, which is a bulk modulus of 142 GPa. Each 1% of volume changes a by 0.33%, b by 0.29% and c by 0.39%, and the angles too.", "The r²SCAN gap changes by +29 meV when squeezed and by −27 meV when stretched, so dE/d ln V is −1.39 eV and dE/dP is 9.8 meV per GPa.", "The gap stays direct, so the least direct gap has nearly the same slope.", "The remaining notes are on the crystal's structure and ground state.", "At its size, the gap in r²SCAN is typically 20 to 40% too narrow, by our tests, and can be under half the real one."]}, "run_times": {"this_property": ["r²SCAN relaxation in a fixed cell, 7 runs (40 atoms, 80 k-points): from 19 s (1 step) to 56 s (6 steps) on 16 vCPUs (AMD EPYC), summing to 5.1 min.", "r²SCAN single point with band energies, 3 runs (40 atoms, 48 k-points, bands at 23 k-points): 17 to 19 s each on 16 vCPUs (AMD EPYC), summing to 54 s.", "Together these used 96 vCPU-minutes."]}}